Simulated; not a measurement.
{"formula": "AlTe", "space_group": "Fmm2", "property": "lattice thermal conductivity", "of": {"temperature_K": 300}, "method": {"name": "harmonic phonons by finite displacements in r²SCAN+rVV10", "program": "Our DFT code for the forces and phonopy 4.13 for the interpolation, with our own scripts for the force constants and sums", "known_error": "In our tests of r²SCAN, 11 of 136 crystals with a measured structure had an imaginary mode, and in 7 crystals whose lowest mode was at 20i to 73i cm⁻¹, VASP's lay within 9 cm⁻¹ of it."}, "notes": ["Wavevectors q are in the reciprocal axes of the conventional cell.", "The values leave out spin–orbit coupling.", "The remaining notes are on the crystal's structure and ground state.", "Without spin–orbit coupling, a narrow gap in r²SCAN+rVV10 of a compound of Sb, Te, Hg or Tl can be too wide as well as too narrow."], "structure": {"cell": {"a": 4.092, "b": 17.608, "c": 7.044}, "sites": [["Al", "8c", 0, 0.0728, 0], ["Te", "8c", 0, 0.1448, 0.3341]], "relaxed_in": "r²SCAN+rVV10", "starting_structure": "a calculated one from the Alexandria database"}, "values": {"conductivity_W_per_m_K": null}, "ground_state": {"method": "r²SCAN+rVV10", "program": "our DFT code", "energy_above_hull_meV_per_atom": 6, "magnetic_order": "none"}, "notes_on_the_results": {"notes": ["No conductivity was calculated, since the Boltzmann equation needs every phonon to be real.", "There are imaginary modes at 1 of the 5 wavevectors that were calculated. The lowest calculated mode is 13i cm⁻¹ at the zone-boundary point q = (0, 1, 0). It has 83% of its kinetic energy on Te and 17% on Al, and moves the atoms mostly along c. So the crystal would probably distort at 0 K, unless zero-point motion prevents it. Heat can make such a structure stable, which harmonic phonons can't show.", "The remaining notes are on the crystal's structure and ground state.", "The crystal's relaxation began in space group C2 with 4 atoms in the primitive cell, and ended within 0.03 Å of the higher symmetry of space group Fmm2."]}, "run_times": {"this_property": ["Our DFT code, r²SCAN+rVV10 single point, 33 runs: from 13 s (4 atoms, 192 k-points) to 37 s (8 atoms, 96 k-points) on 4 vCPUs (Intel Xeon), summing to 15 min.", "Our DFT code, r²SCAN DFPT permittivity and Born charges with their ground state (4 atoms, 120 k-points, further k-points of its own for the field's response): 53 s on 4 vCPUs (Intel Xeon).", "phonopy, phonon spectrum and thermal properties from given force constants (4 atoms): 2 s on 4 vCPUs (AMD EPYC).", "phonopy, phonon density of states from given force constants (4 atoms): 2 s on 4 vCPUs (AMD EPYC).", "Together these used 64 vCPU-minutes."]}}